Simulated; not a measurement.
{"formula": "TiPtCuAu", "space_group": "I-4m2", "property": "Mössbauer parameters", "of": {"nucleus": "197Au"}, "method": {"name": "r²SCAN", "program": "dft", "known_error": "Those of linear gold(I) were 11 to 38% too small, and those of square-planar gold(III) up to 1.9 mm/s off, most of all where the measured one is near zero."}, "notes": ["Spin–orbit coupling is left out, which can move the gradients at and beside Pt and Au. In our tests it moved some heavy elements' by next to nothing, and Bi's in Bi₂Se₃ by over half.", "The line was fitted to shifts from −1.47 to +2.45 mm/s, so one outside that range may be further off."], "values": {"sites": {"Au": {"isomer_shift_mm_per_s": null, "quadrupole_splitting_mm_per_s": -0.27, "Vzz_1e21_V_per_m2": -2.58, "asymmetry": 0, "Vzz_axis": "along c"}}}, "structure": {"cell": {"a": 3.929, "c": 7.66}, "sites": [["Ti", "2a", 0, 0, 0], ["Pt", "2c", 0, 0.5, 0.25], ["Cu", "2b", 0, 0, 0.5], ["Au", "2d", 0, 0.5, 0.75]], "relaxed_in": "r²SCAN", "starting_structure": "a calculated one from the Alexandria database"}, "ground_state": {"method": "r²SCAN", "program": "dft", "energy_above_hull_meV_per_atom": 82, "magnetic_order": "none"}, "notes_on_the_results": {"notes": ["The parameters are for atoms at rest. Velocities are for the γ ray of 77.3 keV. The splitting has the sign of eQVzz, for the ground level's tabulated quadrupole moment Q of +547 mb (Stone, IAEA, INDC(NDS)-0833, 2021).", "At Au the isomer shift comes out as +3.32 mm/s.", "By Löwdin's projections in the DFT code, Au's d orbitals hold 9.56 electrons, and dxy + dx²−y² − (dxz + dyz)/2 − dz² is −0.03, with z along the axis of Vzz. These counts move charge from anions to cations, so they compare only between sites with like neighbours, and to about 0.03 electron. A positive imbalance makes Vzz more positive, but uneven p orbitals, which aren't counted, often outweigh it.", "The isomer shift is against a source in Pt, from the density at the nucleus by a straight line that is fitted to the measured shifts of 12 sites. It misses those by nearly a fifth of their range, so the shift isn't given as a value."]}, "run_times": {"this_property": ["r²SCAN single point with electric field gradients (4 atoms, 18,000 k-points): 3.2 min on 4 vCPUs (Intel Xeon).", "r²SCAN single point with electric field gradients on a coarser k-mesh as a check (4 atoms, 6,615 k-points): 65 s on 4 vCPUs (Intel Xeon).", "r²SCAN single point (4 atoms, 3,456 k-points): 34 s on 4 vCPUs (Intel Xeon).", "Together these used 19 vCPU-minutes."]}}